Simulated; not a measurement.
{"series": "Scattering at Co(0001), with roughness on the atoms' scale", "what_changes": "the roughness", "about": "These values are gathered from the members' own records, and the series may have further members that aren't given here. A pair of members is compared in the methods that have both. The methods disagree on it if two put it in opposite orders, each by more than any stated margin, and it's otherwise too close to tell if one is within that margin. Signs are counted likewise. A percentage is null where the mean size is within the margin. Agreement between methods doesn't show that they're right.", "quantities": [{"quantity": "drift_lost", "methods_and_checks": ["Plane-wave PAW DFT in the DFT code gave the probabilities with which the face reflects each Bloch state at the Fermi level of a half-infinite crystal into each other one. Boltzmann's equation then gave what that costs a current along the face, with the crystal's own band velocities and one mean free path for all states. Nothing is fitted. Structures were relaxed in r²SCAN (with rVV10 under a sheet), in cells about 1 nm wide, but for steps and ordered layers. A learned potential first relaxed any defects and roughness, and annealed or melted any cover that was laid at random, which may have ordered. All methods share those structures. Faces and their endings were chosen by their geometry, and not by their energies. drift_lost is 0 for a face that keeps every electron's velocity along it, and 1 for a diffuse one, and it passes 1 where electrons are turned back. One minus it is the specularity that gives a thick film the same resistivity under Fuchs' boundary condition on this crystal's own Fermi surface. That isn't the one that the free-electron formula would fit, nor the share that keeps its wavevector. The added resistivity times the thickness is for one such face on a film that is much thicker than the mean free path, and doesn't depend on that path. Both are means over the current's directions in the face, unless one is named. A point defect's cross-section is the rise in drift_lost over the flat bare face's, times the area for each defect. The atoms are frozen. Left out are roughness on scales beyond the cell, any conduction by surface states or by a covering layer itself, collisions while an electron lingers at the face, and a thin film's own quantised bands. This method missed its lab check. The main method differed from 14 measured rises in resistivity of thin single-crystal films, of 6 elemental metals, by a factor of 1.8 on average (all too low), with a guessed roughness or cover and the other face diffuse. In the one magnet it was over fourfold too low. It differed from 12 measured effects of covering or roughening a face by a factor of 2.0 on average, and on differences between one metal's covers did hardly better than predicting none. Nearly all of those measurements are from one laboratory. No compound has a firm check. Earlier calculations of scattering at faces missed too. For adsorbates in eight small cells, a cutoff of 570 eV, a thicker slab and a denser self-consistent mesh each moved drift_lost by at most 1.5%, four times the summed k-points by at most 3% (but one bare face's by 7%), and a deeper and finer relaxation by at most 6%. Cells 1.5 times as wide moved it by at most 3% for four rough faces and by +13% for an oxidised one, and raised four lone adsorbates' cross-sections by 0 to 23%. A smearing of 0.2 eV can itself change a face's reflections. Quantum wave packets, in tight-binding models fitted to DFT, were run on wide unrelaxed films 4 to 10 nm thick, with a lifetime of 15 fs. Their rise over the bulk's resistivity was the following multiple of this model's for the same finite film: 1.07 to 1.4 for rough Cu(111) and Cu(100), 1.4 to 1.6 for rough Rh(111), 1.6 to 2.4 for rough Mo(100), 0.8 to 0.9 for flat Cu(111), 1.2 to 1.3 for flat Rh(111), and 1.6 to 1.9 for flat Mo(100). On flat Cu(100) they gave a rise of 2 to 4%, where this model gives under 0.5%."], "members": [{"member": "flat and bare"}, {"member": "a quarter of a further layer, on random sites"}, {"member": "half of a further layer, on random sites"}, {"member": "three quarters of a further layer, on random sites"}, {"member": "about half of a further layer, on the sites nearest to one point"}, {"member": "half of a further layer, as a strip between two straight steps"}]}]}